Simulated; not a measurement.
{"formula": "Fe5Co2Ni3", "space_group": "C2/m", "property": "electric field gradients and quadrupole couplings", "method": {"name": "r²SCAN", "program": "our DFT code", "known_error": "In our tests on 74 crystals, none a known magnet or with a U, 83 quadrupole couplings lay typically 10% from the measured ones, but small ones can be far off, and in four salts with nearly degenerate d orbitals Fe's Mössbauer splittings were mostly 1.6 to 3 times too large."}, "notes": ["The gradients are for atoms at rest. Vzz is the tensor's principal value of largest size. A coupling is the size of eQVzz/h, for the isotope's tabulated quadrupole moment Q (Stone, IAEA, INDC(NDS)-0833, 2021). A site's number counts its element's sites in the structure's order.", "The gradients are those of the magnetic state, whose order, uneven filling of the orbitals or slight distortion can give a site a gradient or an asymmetry that the structure's symmetry forbids. Where it makes a site's atoms differ, the largest is given. An NQR line leaves out the hyperfine field of that order, which would split it.", "The remaining notes are on the crystal's structure and ground state.", "r²SCAN puts the magnetic metals Cr, Fe and Co too low in energy beside many of their compounds, so one that has been made can seem unstable, most of all where that element is among its competing phases.", "r²SCAN can give a metal moments that are too large, or that the real one lacks, and can choose the wrong order."], "caution": "Some of these results are doubtful; see the notes after them.", "values": {"sites": {"Fe1": {"Vzz_1e21_V_per_m2": -0.95, "asymmetry": 0.32}, "Fe2": {"Vzz_1e21_V_per_m2": 3.54, "asymmetry": 0.54}, "Fe3": {"Vzz_1e21_V_per_m2": -0.91, "asymmetry": 0.85}, "Co": {"Vzz_1e21_V_per_m2": 1.81, "asymmetry": 0.03, "Vzz_axis": "at 52° to its shortest bond (to Fe)", "isotope": "59Co", "quadrupole_coupling_size_MHz": 18.4, "highest_NQR_line_MHz": 3.94}, "Ni1": {"Vzz_1e21_V_per_m2": -3.61, "asymmetry": 0.27, "isotope": "61Ni", "quadrupole_coupling_size_MHz": 14.2, "highest_NQR_line_MHz": 7.17}, "Ni2": {"Vzz_1e21_V_per_m2": -3.49, "asymmetry": 0.14, "isotope": "61Ni", "quadrupole_coupling_size_MHz": 13.7, "highest_NQR_line_MHz": 6.86}}}, "structure": {"cell": {"a": 7.426, "b": 3.798, "c": 8.165, "beta": 98.16}, "sites": [["Fe", "2a", 0, 0, 0], ["Fe", "4i", 0.2113, 0, 0.5934], ["Fe", "4i", 0.3795, 0, 0.2032], ["Co", "4i", 0.3124, 0, 0.8991], ["Ni", "2d", 0, 0.5, 0.5], ["Ni", "4i", 0.075, 0, 0.2986]], "relaxed_in": "r²SCAN", "starting_structure": "a calculated one from the Alexandria database"}, "ground_state": {"method": "r²SCAN", "program": "our DFT code", "energy_above_hull_meV_per_atom": 67, "magnetic_order": "ferromagnetic"}, "notes_on_the_results": {"notes": ["By Löwdin's projections, Co's d orbitals hold 7.79 electrons, and dxy + dx²−y² − (dxz + dyz)/2 − dz² is +0.05, with z along the axis of Vzz. These counts move charge from anions to cations, so they compare only between sites with like neighbours, and to about 0.03 electron. A positive imbalance makes Vzz more positive, but uneven p orbitals, which aren't counted, often outweigh it.", "The gradient at Ni1 and Ni2 is less sure than the known error says. In our repeats of gradients over 0.3 × 10²¹ V/m² that passed our other checks, our DFT code's and VASP's sizes differed by over a quarter at 17 of 48 sites of Ni and 12 of 44 of Ir, against 4% of all others.", "At Fe1, Fe2, Fe3, Ni1 and Ni2, a coarser mesh of k-points may change the gradient by up to a quarter, or by 0.04 × 10²¹ V/m² where it is small.", "Where the asymmetry is near 1, Vzz's sign and axis say little."]}, "run_times": {"this_property": ["Our DFT code, r²SCAN single point with electric field gradients, 2 runs (10 atoms, spin-polarised): 4.7 min (1,944 k-points) and 8.7 min (3,630 k-points) on 16 vCPUs (Intel Xeon).", "Our DFT code, r²SCAN single point (10 atoms, 784 k-points, spin-polarised): 61 s on 16 vCPUs (AMD EPYC).", "Together these used 3.8 vCPU-hours."]}}